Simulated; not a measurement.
{"formula": "Sc3Zn2", "space_group": "P4/mmm", "property": "plasma frequency and Fermi velocity", "method": {"name": "r²SCAN", "program": "The DFT code and BoltzTraP2 26.3.1", "known_error": "In our tests on 28 metals, its plasma frequencies missed the measured ones by 13% in the median and were mostly too high, most of all in the magnets Fe and FeSn, at 1.7 and 2.6 times the measured."}, "notes": ["BoltzTraP2 interpolated the bands from 288 irreducible k-points. The sums over the Fermi surface are at 300 K, without spin–orbit coupling. The plasma frequency is Drude's, unscreened. All electrons are taken to have one mean free path λ, which isn't calculated. Correlations that make electrons heavier are left out.", "These are the figures of the magnetic order that is given, and can change much with that order.", "The remaining notes are on the crystal's structure and ground state.", "r²SCAN can give a metal moments that are too large, or that the real one lacks, and can choose the wrong order."], "caution": "The crystal's structure or ground state is in some doubt; see the notes after the results.", "values": {"plasma_frequency_eV": 3.38, "rms_fermi_velocity_1e5_m_per_s": 3.34, "resistivity_times_mean_free_path_1e-16_ohm_m2": 16.4, "lowest_plasma_frequency_eV": 2.28, "highest_plasma_frequency_eV": 3.81, "resistivity_times_mean_free_path_along_best_axis_1e-16_ohm_m2": 13.2, "resistivity_times_mean_free_path_along_worst_axis_1e-16_ohm_m2": 31.9, "spin_polarisation_of_current_percent": 3}, "structure": {"cell": {"a": 3.329, "c": 17.935}, "sites": [["Sc", "1a", 0, 0, 0], ["Sc", "1d", 0.5, 0.5, 0.5], ["Sc", "2g", 0, 0, 0.1856], ["Sc", "2g", 0, 0, 0.3721], ["Zn", "2h", 0.5, 0.5, 0.0931], ["Zn", "2h", 0.5, 0.5, 0.2796]], "relaxed_in": "r²SCAN", "starting_structure": "a calculated one from the Alexandria database"}, "ground_state": {"method": "r²SCAN", "program": "dft", "energy_above_hull_meV_per_atom": 29, "magnetic_order": "ferromagnetic", "kind_of_order_is_decided_in_this_method": false}, "notes_on_the_results": {"notes": ["The plasma frequency is 3.81 eV in the ab plane and 2.28 along c, with a root mean square of 3.38.", "The resistivity times λ is 13.2 × 10⁻¹⁶ Ω m² in the ab plane and 31.9 along c, with a harmonic mean of 16.4.", "The mean plasma frequency is 2.42 eV for the majority spin and 2.35 eV for the minority spin, which add in squares. In these sums the two spins have 0.45 and 0.33 states per eV and atom, with root-mean-square velocities of 3.14 and 3.59 × 10⁵ m/s. With one relaxation time, the current's spin polarisation is 3%, in favour of the majority spin.", "The remaining notes are on the crystal's structure and ground state.", "The magnetic order is undecided, since the lowest states are too close to rank with confidence."]}, "run_times": {"this_property": ["r²SCAN single point with band energies, 5 runs (10 atoms, 512 k-points, spin-polarised): from 24 s (bands at 56 k-points) to 36 s (bands at 320 k-points) on 16 vCPUs (AMD EPYC), summing to 2.6 min.", "BoltzTraP2, band interpolation and Boltzmann transport, 3 runs (10 atoms): from 5 s (18 bands, 56 irreducible k-points) to 8 s (19 bands, 288 irreducible k-points) on 4 vCPUs (Intel Xeon), summing to 19 s.", "Together these used 43 vCPU-minutes."]}}